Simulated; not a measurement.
{"formula": "Ca2PtAu3Ga4", "space_group": "P-4m2", "property": "plasma frequency and Fermi velocity", "method": {"name": "r²SCAN", "program": "The DFT code and BoltzTraP2 26.3.1", "known_error": "In our tests on 28 metals, its plasma frequencies missed the measured ones by 13% in the median and were mostly too high, most of all in the magnets Fe and FeSn, at 1.7 and 2.6 times the measured."}, "notes": ["BoltzTraP2 interpolated the bands from 252 irreducible k-points. The sums over the Fermi surface are at 300 K, without spin–orbit coupling. The plasma frequency is Drude's, unscreened. All electrons are taken to have one mean free path λ, which isn't calculated. Correlations that make electrons heavier are left out."], "values": {"plasma_frequency_eV": 5.24, "rms_fermi_velocity_1e5_m_per_s": 7.43, "resistivity_times_mean_free_path_1e-16_ohm_m2": 14.0, "lowest_plasma_frequency_eV": 2.3, "highest_plasma_frequency_eV": 6.2, "resistivity_times_mean_free_path_along_best_axis_1e-16_ohm_m2": 10.1, "resistivity_times_mean_free_path_along_worst_axis_1e-16_ohm_m2": 65.0}, "structure": {"cell": {"a": 4.281, "c": 10.806}, "sites": [["Ca", "2g", 0, 0.5, 0.2468], ["Pt", "1a", 0, 0, 0], ["Au", "1b", 0.5, 0.5, 0], ["Au", "2g", 0, 0.5, 0.6396], ["Ga", "1c", 0.5, 0.5, 0.5], ["Ga", "1d", 0, 0, 0.5], ["Ga", "2g", 0, 0.5, 0.8725]], "relaxed_in": "r²SCAN", "starting_structure": "a calculated one from the Alexandria database"}, "ground_state": {"method": "r²SCAN", "program": "dft", "energy_above_hull_meV_per_atom": 21, "magnetic_order": "none"}, "notes_on_the_results": {"notes": ["The plasma frequency is 6.20 eV in the ab plane and 2.30 along c, with a root mean square of 5.24. On their own k-mesh, these sums have 0.38 states per eV and atom at the Fermi level.", "The resistivity times λ is 10.1 × 10⁻¹⁶ Ω m² in the ab plane and 65.0 along c, with a harmonic mean of 14.0."]}, "run_times": {"this_property": ["r²SCAN single point with band energies (10 atoms, 256 k-points, bands at 50 k-points): 34 s on 4 vCPUs (AMD EPYC).", "r²SCAN single point with band energies, 4 runs (10 atoms, 256 k-points): from 17 s (bands at 112 k-points) to 38 s (bands at 320 k-points) on 16 vCPUs (AMD EPYC), summing to 1.8 min.", "BoltzTraP2, band interpolation and Boltzmann transport, 3 runs (10 atoms): from 6 s (8 bands, 50 irreducible k-points) to 11 s (10 bands, 252 irreducible k-points) on 4 vCPUs (Intel Xeon), summing to 26 s.", "Together these used 33 vCPU-minutes."]}}